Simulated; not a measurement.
{"formula": "CaLa2NbO6", "space_group": "R-3", "property": "magnetic ground state among collinear orders", "method": {"name": "r²SCAN", "program": "dft", "known_error": "On insulators without a U in our tests, it told rightly whether a magnet has a net moment or is an antiferromagnet in 124 of 135, missed measured ordered moments by 0.4 μB on average, and gave an order to 9 of 22 that really have none. Its competing phases and elements may have used any of our builds. Put on one zero, their energies agreed within 0.13 meV per atom in nine of ten, but about one magnetic run in fifty ended in another state."}, "notes": ["The moments are spins alone, and a site's is that within a sphere whose radius is about 0.4 of its atom's shortest bond. That holds only a third to three quarters of a 4d or 5d ion's spin."], "caution": "Some of these results are doubtful; see the notes after them.", "structure": {"cell": {"a": 6, "c": 13.705}, "sites": [["Ca", "3a", 0, 0, 0], ["La", "6c", 0, 0, 0.2645], ["Nb", "3b", 0, 0, 0.5], ["O", "18f", 0.0294, 0.408, 0.2497]], "relaxed_in": "r²SCAN", "starting_structure": "a calculated one from the Alexandria database"}, "values": {"magnetic_order": "ferromagnetic", "kind_of_order_is_decided_in_this_method": false, "net_moment_μB_per_formula_unit": 1.0, "magnetisation_T": 0.082, "site_moments_μB": {"La": 0.04, "Nb": 0.38}, "list_of_orders": [{"order": "spins opposed in all of the Nb–Nb pairs at 5.73 Å", "energy_meV_per_magnetic_atom": -0.1}, {"order": "parallel spins", "energy_meV_per_magnetic_atom": 0}, {"order": "spins opposed in 1/3 of the Nb–Nb pairs at 5.73 Å", "energy_meV_per_magnetic_atom": 0.7}, {"order": "spins opposed in 2/3 of the Nb–Nb pairs at 5.73 Å", "energy_meV_per_magnetic_atom": 0.9}]}, "ground_state": {"method": "r²SCAN", "program": "dft", "energy_above_hull_meV_per_atom": 74}, "notes_on_the_results": {"notes": ["By their coarse meshes of k-points, the list's energies can be several meV off.", "The magnetic order is undecided, since the lowest states are too close to rank with confidence. One of them has opposed spins and no net moment, and the values are for another.", "No state is clearly lower than this one, of those found from five collinear starts. The list's distances and energies, per Nb, are from rougher runs with fewer k-points, on the structure relaxed from parallel spins. With the full k-points, and relaxed only where that promised a gain, the best other state lies 0.1 meV per Nb lower. That is so slight that parallel spins are shown by convention. The gap depends on the order: in r²SCAN and on the same k-points, another state, with opposed spins and no net moment, has a gap that is 0.14 eV wider. The list leaves out the state without moments, which lies at +261.", "Without a U, the gap in r²SCAN of a compound with moments on an open d shell can be several times too narrow."]}}